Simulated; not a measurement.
{"formula": "Y2Ni4Ga3Si", "space_group": "P-4m2", "property": "magnetic moments under pressure", "method": {"name": "r²SCAN, from cells of slightly less and more volume with the shape and atoms relaxed, at 0 K", "program": "dft", "known_error": "In our tests of r²SCAN on three strongly magnetic metals, the net moment's fall with pressure was within 12% of the measured one in two of them, but three times too small in YFe₂, and in 29 crystals whose d ln m/d ln V was 1 or more, another meta-GGA found no magnetic order in half, and typically differed by a factor of two in the rest."}, "caution": "The crystal's structure or ground state is in some doubt; see the notes after the results.", "structure": {"cell": {"a": 4.018, "c": 9.71}, "sites": [["Y", "2g", 0, 0.5, 0.2539], ["Ni", "1a", 0, 0, 0], ["Ni", "1b", 0.5, 0.5, 0], ["Ni", "2g", 0, 0.5, 0.6247], ["Ga", "1c", 0.5, 0.5, 0.5], ["Ga", "2g", 0, 0.5, 0.8688], ["Si", "1d", 0, 0, 0.5]], "relaxed_in": "r²SCAN", "starting_structure": "a calculated one from the Alexandria database"}, "values": {"log_moment_slope_with_log_volume": 3.47, "hydrostatic_bulk_modulus_GPa": 126}, "ground_state": {"method": "r²SCAN", "program": "dft", "energy_above_hull_meV_per_atom": 48, "magnetic_order": "ferromagnetic", "kind_of_order_is_decided_in_this_method": false}, "notes_on_the_results": {"notes": ["With 2% less and more volume (steps of 0.02 in ln V), and the shape and atoms relaxed, in the same magnetic order, the pressure changes by +2.63 and −2.41 GPa, which is a bulk modulus of 126 GPa. Each 1% of volume changes a by 0.41% and c by 0.17%.", "The integral of the spin density's size, which is 0.08 μB per atom, changes by −7.07% when squeezed and by +6.82% when stretched, so d ln m/d ln V is 3.47. The net moment changes by −0.051 and +0.048 μB per formula unit.", "The remaining notes are on the crystal's structure and ground state.", "The magnetic order is undecided, since the lowest states are too close to rank with confidence. DFT often gives a metal weak moments that the real one lacks, so this one's may not be real."]}, "run_times": {"this_property": ["r²SCAN relaxation in a fixed cell, 7 runs (10 atoms, 576 k-points, spin-polarised, 3 steps): 24 to 55 s each on 16 vCPUs, summing to 3.9 min."]}}